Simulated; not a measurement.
{"property": "adsorption energy beyond DFT", "adsorbate": "AcOH", "adsorbate_name": "acetic acid", "adsorbate_formula": "C2H4O2", "surface": "a free monolayer of MoS₂", "series": ["Adsorption of the carboxylic acids, RCOOH, on a free monolayer of MoS₂, changing the group R", "Adsorption of AcOH on layered materials, changing the material"], "definition": "The energy of the slab with one adsorbate, less those of the relaxed clean slab and the free adsorbate, so that a negative one means binding. It has no zero-point, thermal or spin–orbit term.", "slab": "The sheet has the bulk crystal's lattice, and one atom is held so that it can't drift. Its cell has 32 S and 16 Mo, and one adsorbate on one side, which is 0.72 per nm².", "structures": "A value beyond DFT is from single points on r²SCAN+rVV10's lattice and structures, and not at its own minimum. The structure with the adsorbate is the lowest found in which it stays whole, from poses that learned potentials proposed. No atom of it is within bonding distance of the surface, and it has no ordinary hydrogen bond.", "methods": {"RPA": "Exact exchange and the RPA's correlation on PBEsol's orbitals, with PAW, cutoffs of 570 eV for the orbitals and 200 eV for the response, and the DFT code's own corrections for that cutoff and for the mesh. It takes the whole slab, without spin, in a cell 18 Å high, with the k-point (0.5, 0.5), and the free adsorbate in a box. rSE adds renormalised single excitations.", "the functionals": "Plane-wave PAW DFT, with a dipole correction and Gaussian smearing of 0.01 eV, extrapolated to none. r²SCAN+rVV10 relaxed the slabs at a cutoff of 570 eV with a shifted 2×2 mesh. rev-vdW-DF2, RPBE-D3, HSE06-D3 and ωB97M-V are self-consistent single points on those structures, at 510 eV (570 for ωB97M-V). D3 is the dftd3 library's, with zero damping for RPBE and Becke–Johnson damping for HSE06. The free adsorbate is in a box, at Γ. The DFT code's cutoffs are the middle of a smooth edge, and its single points have its search for lower electronic states. The slab's runs have no spin, and that with the adsorbate was tested for a magnetic state."}, "known_errors": {"beyond DFT": "This sort of face and adsorbate is unchecked against measurements. In 76 adsorptions on covalent faces, mostly weak ones (with a median of 0.4 eV), correcting a cluster to CCSD(T) moved RPA+rSE by 0.03 eV (6%) on average, and the RPA alone lay 0.09 eV (17%) from the result. In tests of convergence alone, a finer mesh or a higher response cutoff moved the RPA by 0.01 eV (1%) on average.", "the functionals": "Against 9 measured energies of hydrocarbons, N₂ and CO on graphite or graphene, r²SCAN+rVV10 passed our check. It missed them by 0.01 eV on average (3% of their mean), and changes between like cases by 0.02 eV (7%). The other methods' errors in the energies were 6% in rev-vdW-DF2 and 6% in RPBE-D3. No other layered crystal was checked, so this case counts as unchecked. In 76 adsorptions of molecules on silicon and, less often, its oxide and nitride, mostly weak ones, the mean differences from our values corrected to CCSD(T) were 8% (0.05 eV) for r²SCAN+rVV10, 10% for rev-vdW-DF2, 12% for ωB97M-V, 15% for RPBE-D3 and 17% for HSE06-D3. In 70 random cases, two searches that were at least as thorough as this one differed by over 0.05 eV in five (by up to 1.2 eV, or about 50%), and in a sixth only one of them found a minimum with the molecule whole. So a lower structure is missed in a few per cent or more. In 25 cases, 1.3 to 2 times the area moved the energy by 0.02 eV on average (1%), and 0.19 at most. In 27 cases on nine crystalline faces, a slab half as thick again moved it by 0.01 eV on average (1%) and 0.08 at most, but on rutile TiO₂(110) the thickness moved it by up to 0.3 eV (12%)."}, "adsorption_energy_eV": {"RPA+rSE": -0.3, "RPA": -0.24, "r²SCAN+rVV10": -0.31, "rev-vdW-DF2": -0.29, "RPBE-D3": -0.29, "HSE06-D3": -0.38, "ωB97M-V": -0.35}, "agreement": "All the methods agree on the sign.", "parts_of_RPA+rSE_eV": {"without_correlation": 0.29, "RPA_correlation": -0.53, "single_excitations": -0.06}, "structure": {"about": "In Å, from the slab's nearest atom, with z along the outward normal.", "cell_ang": [[12.693, 0.0, 0.0], [-6.346, 10.992, 0.0], [0.0, 0.0, 24.0]], "adsorbate": ["C -1.83 -3.38 3.51", "C -1.40 -2.01 3.11", "O -2.13 -1.07 2.90", "O -0.06 -1.92 3.02", "H -2.91 -3.46 3.45", "H -1.51 -3.59 4.53", "H -1.36 -4.12 2.87", "H 0.14 -1.01 2.74"], "nearest_atoms_of_the_slab": ["S 0.00 0.00 0.00", "S -1.59 -2.75 -0.01", "S -3.18 0.00 0.00", "S 0.00 -5.49 0.00", "S 1.59 -2.75 0.00", "S -3.17 -5.49 0.00", "S -4.75 -2.74 0.00", "S 3.17 0.00 0.00", "Mo 0.00 -1.83 -1.56", "Mo -1.59 -4.58 -1.56"]}, "run_times": ["the RPA on PBEsol's orbitals, in the DFT code, 2 runs (48 to 56 atoms): 45 to 50 s each on one H200.", "the RPA on PBEsol's orbitals, for the free adsorbate, in the DFT code (8 atoms): 24 s on one H100."]}